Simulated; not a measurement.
{"formula": "CaMo6S8", "space_group": "R-3", "property": "thermal expansion", "method": {"name": "the quasi-harmonic approximation to first order (Grüneisen's relation), by finite displacements in r²SCAN", "program": "The DFT code for the forces and stresses, with our own scripts for the phonons and their sums", "known_error": "In our test of r²SCAN on 24 metals, mostly elements, which left out unsettled results, the mean coefficient near 300 K was typically 10% from the measured one, and nine in ten were within 27%."}, "notes": ["Wavevectors q are in the reciprocal axes of the conventional cell."], "caution": "Some of these results are doubtful; see the notes after them.", "values": {"mean_linear_expansion_at_300_K_1e-6_per_K": null}, "structure": {"cell": {"a": 9.242, "c": 11.374}, "sites": [["Ca", "3a", 0, 0, 0], ["Mo", "18f", 0.0158, 0.1728, 0.4024], ["S", "6c", 0, 0, 0.2396], ["S", "18f", 0.0068, 0.3777, 0.251]], "relaxed_in": "r²SCAN", "starting_structure": "a calculated one from the Materials Project"}, "ground_state": {"method": "r²SCAN", "program": "dft", "energy_above_hull_meV_per_atom": 0, "magnetic_order": "none"}, "notes_on_the_results": {"notes": ["The expansion isn't settled, since at the wavevectors that were sampled some modes change so steeply with strain that by 300 K the terms which this first-order theory leaves out are large. The mode most at fault lies at 37 cm⁻¹, with 98% of its kinetic energy on Ca, and has a Grüneisen parameter of 32.8. Taken at face value it gives a mean linear coefficient of 26.0 × 10⁻⁶/K. The numbers that follow may be far off, and aren't counted as results. The phonons are frozen waves at one special wavevector, in a supercell of 30 atoms, with the crystal pulled and pushed by up to 0.8%. The wavevectors were chosen by the learned potentials PET-OMAD and PET-MAD, which give 19.5 and 17.4 × 10⁻⁶/K for the mean coefficient at 300 K, on structures that the potentials relaxed and DFT didn't.", "At 300 K the mean linear coefficient is 26.0 × 10⁻⁶/K: 54.1 across c and −30.1 along c. The mean coefficient is 21.7 at 100 K and 25.0 at 200 K. By 400 K its length along an axis has changed by over 1.7%, beyond which this first-order theory isn't trusted. At face value, and if the crystal stays solid, it gives 26.5 at 400 K, 26.7 at 500 K, 27.0 at 700 K, 27.2 at 1000 K, 27.3 at 1300 K and an average of 26.8 from 300 to 1000 K, which isn't counted as a result. The modes and the stiffness are kept as at 0 K, so above 300 K a real crystal's coefficient usually rises further than these do.", "At 300 K the coefficient is the mean Grüneisen parameter, 2.51, times the heat capacity, 1.99 J/(K cm³), over three times the bulk modulus, 63.8 GPa by Reuss's bound, all at the volume that zero-point motion gives at 0 K. The first two multiply to the thermal pressure coefficient, by which the pressure rises at fixed volume: 4.99 MPa/K. The full quasi-harmonic approximation, which lets the crystal soften as it swells, runs away by 300 K. Here the full approximation takes each frequency as a straight line in the strain. In our test on seven cubic crystals, a fifth to a third of its rise over the first-order value came from that simplification.", "The lowest third of the modes, at 118 cm⁻¹ on average and with 50% of their kinetic energy on Mo, have a Grüneisen parameter of 5.72, and add 21.2 × 10⁻⁶/K to the mean coefficient. For the middle third (246 cm⁻¹, 57% on S) those are 0.65 and 2.2, and for the highest (334 cm⁻¹, 70% on S) 0.80 and 2.5. Each parameter may be off by 0.4 or more. The electrons add 0.1 × 10⁻⁶/K to the mean coefficient. Modes with a negative Grüneisen parameter cancel under 1% of what the rest adds.", "If the cell were held, the thermal pressure would grow by 5.73 across c and −0.76 along c, in MPa/K. The compliances that turn that into strain, at the volume of 0 K, are S₁₁ + S₁₂ = 9.15, S₁₃ = −2.21 and S₃₃ = 6.21 per TPa.", "Zero-point motion changes the static crystal's volume by +0.59%, and warming to 300 K by a further +1.95%, which makes 19.17 Å³ per atom. That takes the bulk modulus from the static crystal's 66.0 GPa to 56.4. The heat capacity at 300 K is 22.6 J/(K·mol of atoms) at constant volume, and 23.9 at constant pressure. Of each, 0.4 is the electrons'.", "The calculated modes' frequencies follow, in cm⁻¹ at the volume of 0 K, with each one's Grüneisen parameter under an even pressure in brackets. At q = (0, 0, 3/2): 2 × 36 (33), 2 × 88 (1.44), 2 × 103 (2.48), 107 (1.70), 2 × 111 (1.80), 126 (2.00), 2 × 150 (0.28), 172 (0.47), 192 (0.67), 2 × 200 (0.10), 2 × 213 (−0.35), 232 (0.90), 237 (0.06), 2 × 246 (1.05), 248 (0.99), 2 × 257 (0.68), 263 (0.91), 268 (0.79), 268 (0.64), 2 × 274 (1.40), 2 × 274 (1.16), 2 × 289 (0.79), 295 (0.38), 2 × 303 (0.72), 347 (0.91), 2 × 350 (0.91), 2 × 358 (0.68), 363 (0.72), 428 (0.67), 431 (0.76).", "In DFT the crystal has no imaginary mode at the wavevectors that were calculated for these numbers, near the volume that zero-point motion gives it. The electrons are smeared by 0.25 eV, which can hide an instability that comes from states near the Fermi level. The crystal is stable throughout the zone in the learned potentials PET-OMAD and PET-MAD, on structures that the potentials relaxed and DFT didn't. In a metal the axes are much less sure than their mean. Left out are defects, melting and other changes of phase, and any anharmonicity beyond the modes' shift with strain.", "A separate calculation of its harmonic spectrum, by frozen waves, found no imaginary mode at its own wavevectors.", "The remaining notes are on the crystal's structure and ground state.", "The ground state's Fermi level lies about 0.3 eV below a gap of about 1.3 eV, with 2 holes between them for every 15 atoms."]}, "run_times": {"this_property": ["The learned potential PET-OMAD, relaxation, and quasi-harmonic phonons in supercells (15-atom unit cell): 81 s on 4 vCPUs (Intel Xeon).", "The learned potential PET-MAD, relaxation, and quasi-harmonic phonons in supercells (15-atom unit cell): 2.0 min on 4 vCPUs (Intel Xeon).", "The learned potential PET-OMat, relaxation, and quasi-harmonic phonons in supercells (15-atom unit cell): 82 s on 4 vCPUs (Intel Xeon).", "r²SCAN single point, 24 runs (15 atoms, 128 k-points): 25 to 42 s each on 4 vCPUs (Intel Xeon), summing to 14 min.", "r²SCAN single point, 32 runs (30 atoms, 48 k-points): 19 to 60 s each on 16 vCPUs, summing to 21 min.", "Together these used 6.9 vCPU-hours."]}}